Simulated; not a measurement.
{"formula": "Ca3(PO4)2", "space_group": "R-3m", "property": "orbital make-up of the electronic states", "method": {"name": "r²SCAN, with Löwdin's projections of the states", "program": "our DFT code", "known_error": "In our tests on 61 crystals, our DFT code and VASP agreed within 0.05 eV on a centre and 1 point on a share nine times in ten, but another choice of orbitals often changes a share by 10 to 60% of itself, and typically moves a centre by 0.1 eV, or by 0.3 for an early metal's d and 0.7 for a metal's p."}, "notes": ["Our DFT code projects the states on free atoms' orbitals, made orthogonal by Löwdin's method, and our own script averages over energy, so counts and shares are approximate.", "A shell's centre is the mean energy of the middle 80% of its filled states, over all its element's atoms, and its marks are the means around their 10% and 90% points. Its count includes its share of the bonds, so a formally empty shell has one too.", "What a shell has below the lowest energy that is counted, as in the 2s bands of N, O and F, is left out, so its count can be short.", "Energies are from the valence-band top, and states are counted down to −12 eV. A shell may have gaps between its marks, so its centre is a mean and needn't be a level. Weight in a distant band can pull a mark far out, and the centre too.", "The shares of the highest filled and the lowest empty state are means over any states that are degenerate with them. Those within 0.3 eV can differ, since a flatter band nearby can outweigh that state.", "The rest of the states lies in shells that aren't named, such as most elements' outer s, or in no orbital, as between the atoms. Most metals' empty p shells aren't projected on, so their neighbours' counts and shares take in part of that weight.", "The empty d shell of Ca is projected on for the shares, and not for the counts.", "The d shell of Ca is wide enough to take in part of the neighbours' states, so its weight in the filled states can be too high.", "The remaining notes are on the crystal's structure and ground state.", "The measured crystal that matches it was made under high pressure, and may be only metastable at normal pressure.", "A real form can lie above another if it is made at high pressure or temperature. DFT can also misrank two forms, as r²SCAN puts rutile above anatase, and hcp Co above bcc.", "The gap in r²SCAN is typically 20 to 30% too narrow, by our tests."], "values": {"filled_shells": {"P 3p": {"electrons_per_atom": 1.0, "centre_eV": -4.8, "lower_mark_eV": -5.4, "upper_mark_eV": -3.1}, "O 2p": {"electrons_per_atom": 5.2, "centre_eV": -2.46, "lower_mark_eV": -5.6, "upper_mark_eV": -0.4}}, "shares_within_0.3_eV_of_the_valence_band_top_percent": {"O 2p": 98, "Ca 3d": 1, "the rest": 1}, "shares_within_0.3_eV_of_the_conduction_band_bottom_percent": {"Ca 3d": 83, "P 3p": 4, "O 2p": 2, "the rest": 10}, "shares_of_the_highest_filled_state_percent": {"O 2p": 99, "the rest": 1}, "shares_of_the_lowest_empty_state_percent": {"Ca 3d": 85, "P 3p": 5, "O 2p": 1, "the rest": 8}}, "structure": {"cell": {"a": 5.244, "c": 18.64}, "sites": [["Ca", "3a", 0, 0, 0], ["Ca", "6c", 0, 0, 0.2032], ["P", "6c", 0, 0, 0.4051], ["O", "6c", 0, 0, 0.3233], ["O", "18h", 0.1603, 0.8397, 0.567]], "relaxed_in": "r²SCAN", "starting_structure": "a measured one from the Crystallography Open Database"}, "ground_state": {"method": "r²SCAN", "program": "our DFT code", "energy_above_hull_meV_per_atom": 15, "magnetic_order": "none"}, "notes_on_the_results": {"notes": ["The remaining notes are on the crystal's structure and ground state.", "The crystal lies 15 meV per atom above another structure of this formula, one from the Materials Project in space group R3."]}, "run_times": {"this_property": ["Our DFT code, r²SCAN single point with density of states, 2 runs (13 atoms, 6×6×6 k-mesh, 13×13×13 k-mesh for the density of states): 9 to 13 s each on 16 vCPUs (AMD EPYC).", "Of these, the runs added for the analysis of the shells used 3.5 vCPU-minutes.", "Of these, the runs added for the analysis of the band edges used 2.4 vCPU-minutes."]}}